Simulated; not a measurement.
{"material": "Au(001) on Ti-ended Ti₂SC(0001) (211 MAX structure)", "family": "metal films on conducting carbides and nitrides", "design": {"metal": "Au(001)", "substrate": "Ti2SC(0001):Ti"}, "interface": "Au(001) on Ti-ended Ti₂SC(0001) (211 MAX structure)", "metal_structure": "fcc", "model": "A clean film on a clean face, at 0 K. It is strained to a common cell with at least six of its atoms to a layer, and never to a smaller one or a multiple of that, even where the two lattices match, so it usually meets the face at many different sites. The work of adhesion is the work to part them, or twice the metal's surface energy if that is less. The contact angle follows from it by the Young–Dupré equation.", "method": "r²SCAN+rVV10 with PAW at 450 eV, in the DFT code. The learned potential PET-MAD searched for the face's reconstruction and the film's placing, and DFT relaxed the lowest that it found, with the ceramic's lower half held and the film's outer layers rigid. There is no dipole correction. Each material's crystal and surface energy, and an insulator's band edges, were calculated once beforehand, and aren't among this design's timed runs.", "check_against_measurements": {"summary": "The work of adhesion was compared with published wetting, mostly read at second hand (Samsonov 1980, Xiao 1996, Nicholas 1998, Frage 2002, and others). Nearly all is of liquid drops, whose works were divided by 0.78, the median ratio of the liquids' measured tensions to the calculated surface energies. Only six pairs on these crystals were scored, too few for a verdict. Changes between Ag, Cu, Co and Ni on TiN were 0.89 J/m² off, against 1.68 for predicting none. The one change of substrate was 2.7 J/m² off, against a single doubtful angle for Co on ZrN, so the least change is supported only for a change of metal. On TiN and TiC, Ag, Cu, Co and Sn came out 0.5 to 1.2 J/m² too high. Pairs that reacted in the laboratory or were disputed were left out, though some are allowed here, such as Co on TiC. The angle was not scored, and the height is unchecked. Those six are all on the rock salt structure. Two that were found later, Cu on Mo₂C and Ag on Ti₂SnC, were missed by 0.1 and 0.2 J/m². The second was calculated to wet fully, so its value is just twice silver's surface energy. The other structures are unchecked, as are films of Sb, Bi and compounds.", "properties": {"work of adhesion": {"bar": "missed, with an error in a change of 1.30 J/m² where at most 0.45 was allowed, on 4 independent changes where 8 were needed", "least_change_taken_as_resolved": "1.5 J/m²"}}}, "warnings": ["This face's ending names its highest atoms, or an ionic crystal's highest cation, which needn't make up its whole outer plane."], "caution": "Some of these results are doubtful; see the notes after them.", "work_of_adhesion_J_per_m2": 2.79, "work_to_part_J_per_m2": 4.3, "work_to_part_before_sides_relax_J_per_m2": 4.43, "work_to_part_by_PET_MAD_J_per_m2": 3.82, "given_back_as_sides_relax_J_per_m2": {"film": 0.08, "ceramic": 0.05}, "contact_angle_degrees": 0, "metal_surface_energy_J_per_m2": 1.39, "ceramic_surface_energy_mean_of_both_faces_J_per_m2": 2.76, "first_layer_above_highest_ceramic_atom_angstrom": 2.17, "first_layer_to_nearest_ceramic_atom": {"Au–S": {"least_angstrom": 6.28, "mean_angstrom": 6.3, "film_atoms": 10, "film_atoms_near_the_least": 10, "near_means_within_angstrom": 0.35}, "Au–Ti": {"least_angstrom": 2.65, "mean_angstrom": 2.69, "film_atoms": 10, "film_atoms_near_the_least": 10, "near_means_within_angstrom": 0.35}, "Au–C": {"least_angstrom": 3.39, "mean_angstrom": 3.52, "film_atoms": 10, "film_atoms_near_the_least": 10, "near_means_within_angstrom": 0.35}}, "in_the_top_angstrom_of_a_cell_of_the_bare_face": "1 Ti", "area_angstrom2": 79.6, "film_principal_strains": [-0.0081, -0.0455], "angle_as_laid_between_film_shortest_in_plane_bond_and_face_shortest_repeat_degrees": 0.0, "k_mesh": [5, 2, 1], "crystals": ["Ti₂SC is indexed in P63/mmc, with a = 3.195 Å, c = 11.201 Å, as DFT relaxed it. It started from the Crystallography Open Database's entry 9008971, which PET-MAD relaxed first."], "structure_relaxed_by_PET_MAD": {"cell_angstrom": [[-4.793, 2.767, 0.0], [-4.793, -13.837, 0.0], [0.0, 0.0, 29.237]], "elements": ["S", "S", "S", "S", "S", "S", "S", "S", "S", "Ti", "Ti", "Ti", "Ti", "Ti", "Ti", "Ti", "Ti", "Ti", "C", "C", "C", "C", "C", "C", "C", "C", "C", "Ti", "Ti", "Ti", "Ti", "Ti", "Ti", "Ti", "Ti", "Ti", "S", "S", "S", "S", "S", "S", "S", "S", "S", "Ti", "Ti", "Ti", "Ti", "Ti", "Ti", "Ti", "Ti", "Ti", "C", "C", "C", "C", "C", "C", "C", "C", "C", "Ti", "Ti", "Ti", "Ti", "Ti", "Ti", "Ti", "Ti", "Ti", "Au", "Au", "Au", "Au", "Au", "Au", "Au", "Au", "Au", "Au", "Au", "Au", "Au", "Au", "Au", "Au", "Au", "Au", "Au", "Au", "Au", "Au", "Au", "Au", "Au", "Au", "Au", "Au", "Au", "Au", "Au", "Au", "Au", "Au", "Au", "Au", "Au", "Au", "Au", "Au"], "positions_angstrom": [[-7.989, -10.147, 5.5], [-6.391, -7.38, 5.5], [-4.794, -10.147, 5.5], [-4.794, -4.612, 5.5], [-3.196, -7.38, 5.5], [-3.196, -1.845, 5.5], [-1.598, -4.612, 5.5], [-1.598, 0.922, 5.5], [-4.794, 0.922, 5.5], [-4.794, -11.992, 7.004], [-3.196, -9.224, 7.004], [-6.392, -9.224, 7.004], [-6.392, -3.69, 7.004], [-4.794, -6.457, 7.004], [-4.794, -0.922, 7.004], [-3.196, -3.69, 7.004], [-3.196, 1.845, 7.004], [-1.599, -0.922, 7.004], [-6.391, -11.069, 8.258], [-4.794, -8.302, 8.258], [-7.989, -8.302, 8.258], [-3.196, -5.534, 8.258], [-6.391, -5.534, 8.258], [-1.598, -2.767, 8.258], [-4.794, -2.767, 8.258], [-0.0, 0.0, 8.258], [-3.196, 0.0, 8.258], [-7.989, -10.147, 9.351], [-6.391, -7.38, 9.351], [-4.793, -10.147, 9.351], [-4.793, -4.612, 9.351], [-3.195, -7.38, 9.351], [-3.195, -1.845, 9.351], [-1.598, -4.612, 9.351], [-1.598, 0.922, 9.351], [-4.793, 0.922, 9.351], [-4.794, -11.996, 11.057], [-3.196, -9.227, 11.053], [-6.392, -9.229, 11.054], [-6.39, -3.69, 11.056], [-4.793, -6.458, 11.054], [-4.795, -0.923, 11.061], [-3.195, -3.691, 11.06], [-3.198, 1.841, 11.059], [-1.599, -0.925, 11.062], [-7.986, -10.158, 12.752], [-6.392, -7.386, 12.739], [-4.797, -10.145, 12.741], [-4.803, -4.612, 12.747], [-3.19, -7.379, 12.744], [-3.212, -1.839, 12.757], [-6.382, -1.848, 12.759], [-1.61, 0.93, 12.755], [-4.786, 0.914, 12.764], [-6.4, -11.078, 13.895], [-4.8, -8.321, 13.882], [-7.975, -8.289, 13.885], [-3.204, -5.557, 13.893], [-6.385, -5.526, 13.886], [-1.603, -2.774, 13.904], [-4.799, -2.763, 13.899], [-4.786, 2.778, 13.902], [-3.206, 0.001, 13.904], [-4.756, -11.967, 14.958], [-3.167, -9.2, 14.981], [-6.401, -9.257, 15.004], [-6.379, -3.674, 15.027], [-4.805, -6.506, 14.971], [-4.797, -0.918, 15.061], [-3.193, -3.728, 14.949], [-3.208, 1.831, 15.052], [-1.576, -0.928, 14.943], [-2.776, -0.373, 17.254], [-4.09, -2.733, 17.258], [-5.339, -5.153, 17.221], [-6.69, -7.608, 17.143], [-8.261, -10.138, 17.142], [-5.088, 1.064, 17.167], [-6.596, -1.624, 17.157], [-3.236, -7.096, 17.134], [-4.655, -9.596, 17.184], [-6.134, -11.913, 17.25], [-0.737, 0.156, 19.466], [-2.181, -2.329, 19.455], [-3.595, -4.827, 19.483], [-5.002, -7.329, 19.481], [-6.466, -9.799, 19.476], [-3.151, 1.564, 19.501], [-4.604, -0.935, 19.511], [-6.021, -3.449, 19.485], [-7.415, -5.964, 19.474], [-8.861, -8.443, 19.488], [-2.655, -0.393, 21.687], [-4.093, -2.883, 21.687], [-5.531, -5.374, 21.687], [-6.969, -7.864, 21.687], [-8.407, -10.355, 21.687], [-5.052, 0.991, 21.687], [-6.49, -1.5, 21.687], [-3.135, -6.758, 21.687], [-4.572, -9.248, 21.687], [-6.01, -11.739, 21.687], [-0.738, 0.161, 23.737], [-2.176, -2.33, 23.737], [-3.614, -4.82, 23.737], [-5.052, -7.311, 23.737], [-6.49, -9.802, 23.737], [-3.134, 1.544, 23.737], [-4.572, -0.946, 23.737], [-6.01, -3.437, 23.737], [-7.448, -5.927, 23.737], [-8.886, -8.418, 23.737]]}, "structure_relaxed_by_DFT": {"cell_angstrom": [[-4.793, 2.767, 0.0], [-4.793, -13.837, 0.0], [0.0, 0.0, 29.237]], "elements": ["S", "S", "S", "S", "S", "S", "S", "S", "S", "Ti", "Ti", "Ti", "Ti", "Ti", "Ti", "Ti", "Ti", "Ti", "C", "C", "C", "C", "C", "C", "C", "C", "C", "Ti", "Ti", "Ti", "Ti", "Ti", "Ti", "Ti", "Ti", "Ti", "S", "S", "S", "S", "S", "S", "S", "S", "S", "Ti", "Ti", "Ti", "Ti", "Ti", "Ti", "Ti", "Ti", "Ti", "C", "C", "C", "C", "C", "C", "C", "C", "C", "Ti", "Ti", "Ti", "Ti", "Ti", "Ti", "Ti", "Ti", "Ti", "Au", "Au", "Au", "Au", "Au", "Au", "Au", "Au", "Au", "Au", "Au", "Au", "Au", "Au", "Au", "Au", "Au", "Au", "Au", "Au", "Au", "Au", "Au", "Au", "Au", "Au", "Au", "Au", "Au", "Au", "Au", "Au", "Au", "Au", "Au", "Au", "Au", "Au", "Au", "Au"], "positions_angstrom": [[-7.989, -10.147, 5.5], [-6.391, -7.38, 5.5], [-4.794, -10.147, 5.5], [-4.794, -4.612, 5.5], [-3.196, -7.38, 5.5], [-3.196, -1.845, 5.5], [-1.598, -4.612, 5.5], [-1.598, 0.922, 5.5], [-4.794, 0.922, 5.5], [-4.794, -11.992, 7.004], [-3.196, -9.224, 7.004], [-6.392, -9.224, 7.004], [-6.392, -3.69, 7.004], [-4.794, -6.457, 7.004], [-4.794, -0.922, 7.004], [-3.196, -3.69, 7.004], [-3.196, 1.845, 7.004], [-1.599, -0.922, 7.004], [-6.391, -11.069, 8.258], [-4.794, -8.302, 8.258], [-7.989, -8.302, 8.258], [-3.196, -5.534, 8.258], [-6.391, -5.534, 8.258], [-1.598, -2.767, 8.258], [-4.794, -2.767, 8.258], [-0.0, 0.0, 8.258], [-3.196, 0.0, 8.258], [-7.989, -10.147, 9.351], [-6.391, -7.38, 9.351], [-4.793, -10.147, 9.351], [-4.793, -4.612, 9.351], [-3.195, -7.38, 9.351], [-3.195, -1.845, 9.351], [-1.598, -4.612, 9.351], [-1.598, 0.922, 9.351], [-4.793, 0.922, 9.351], [-4.792, -11.995, 11.051], [-3.195, -9.227, 11.052], [-6.391, -9.227, 11.053], [-6.391, -3.692, 11.053], [-4.793, -6.459, 11.051], [-4.793, -0.924, 11.055], [-3.194, -3.692, 11.051], [-3.196, 1.843, 11.055], [-1.597, -0.925, 11.051], [-7.983, -10.155, 12.743], [-6.393, -7.386, 12.741], [-4.794, -10.145, 12.742], [-4.8, -4.614, 12.742], [-3.191, -7.381, 12.741], [-3.204, -1.843, 12.744], [-6.383, -1.85, 12.743], [-1.604, 0.925, 12.744], [-4.784, 0.914, 12.744], [-6.397, -11.082, 13.879], [-4.8, -8.32, 13.88], [-7.978, -8.291, 13.881], [-3.201, -5.553, 13.881], [-6.384, -5.525, 13.878], [-1.597, -2.776, 13.883], [-4.792, -2.764, 13.877], [-4.785, 2.771, 13.884], [-3.198, -0.004, 13.879], [-4.759, -11.978, 14.931], [-3.166, -9.194, 14.961], [-6.406, -9.264, 14.979], [-6.373, -3.666, 14.99], [-4.804, -6.502, 14.946], [-4.792, -0.92, 15.008], [-3.185, -3.724, 14.922], [-3.206, 1.825, 15.004], [-1.571, -0.936, 14.916], [-2.749, -0.364, 17.217], [-4.107, -2.77, 17.222], [-5.445, -5.204, 17.214], [-6.823, -7.675, 17.156], [-8.332, -10.201, 17.138], [-5.088, 1.042, 17.142], [-6.582, -1.594, 17.138], [-3.236, -6.958, 17.14], [-4.663, -9.448, 17.197], [-6.116, -11.83, 17.225], [-0.734, 0.156, 19.395], [-2.18, -2.33, 19.39], [-3.603, -4.83, 19.412], [-5.03, -7.33, 19.426], [-6.486, -9.815, 19.441], [-3.153, 1.542, 19.452], [-4.597, -0.94, 19.451], [-6.014, -3.437, 19.448], [-7.428, -5.943, 19.429], [-8.868, -8.434, 19.422], [-2.645, -0.399, 21.586], [-4.083, -2.89, 21.586], [-5.521, -5.38, 21.586], [-6.959, -7.871, 21.586], [-8.397, -10.362, 21.586], [-5.041, 0.984, 21.586], [-6.479, -1.506, 21.586], [-3.124, -6.764, 21.586], [-4.562, -9.255, 21.586], [-6.0, -11.745, 21.586], [-0.727, 0.154, 23.636], [-2.165, -2.336, 23.636], [-3.603, -4.827, 23.636], [-5.041, -7.318, 23.636], [-6.479, -9.808, 23.636], [-3.124, 1.538, 23.636], [-4.562, -0.953, 23.636], [-6.0, -3.443, 23.636], [-7.438, -5.934, 23.636], [-8.876, -8.425, 23.636]]}, "work_of_adhesion_is_capped": "The calculated work to part is larger than the metal's own work of cohesion, so the work of adhesion is the latter. The work to part is the interface's, and a margin of under about 0.1 J/m² doesn't settle which would break first.", "notes_on_the_results": {"known_limit": "The work to part is the strained film's, while the metal's surface energy is the unstrained one. The contact angle, the cap on the work of adhesion and any interface energy therefore mix the two, and may be biased where the strain changes the film's area by over 5%, as it does in this cell. The size of that bias wasn't calculated. "}, "run_times": ["search of a film's placings with PET-MAD (112 atoms): 70 s on 16 vCPUs (AMD EPYC).", "r²SCAN+rVV10 relaxation of a slab, 5 runs (40 to 112 atoms): 82 to 363 s each on 16 vCPUs (AMD EPYC, Intel Xeon)."]}